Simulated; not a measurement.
{"formula": "MoCo3", "space_group": "P6_3/mmc", "property": "pair of antisites", "of": {"defect": "Co and Mo on each other's sites", "charge": 0}, "method": {"name": "r²SCAN supercell, relaxed in a fixed cell", "program": "dft", "known_error": "It wasn't checked against measurement; in seven tests a larger cell changed it by up to 0.34 eV, and may change it by more where the two atoms aren't neighbours or leave their sites."}, "notes": ["Two nearby atoms of unlike elements, from among Co and Mo, were exchanged in an antiferromagnetic supercell of 64 atoms that repeats every 9.7 Å, and all atoms were relaxed in the fixed cell.", "The remaining notes are on the crystal's structure and ground state.", "r²SCAN puts the magnetic metals Cr, Fe and Co too low in energy beside many of their compounds, so one that has been made can seem unstable, most of all where that element is among its competing phases.", "A non-collinear magnetic order, of which none was calculated, may be lower.", "r²SCAN can give a metal moments that are too large, or that the real one lacks, and can choose the wrong order."], "caution": "The crystal's structure or ground state is in some doubt; see the notes after the results.", "structure": {"cell": {"a": 5.076, "c": 4.132}, "sites": [["Mo", "2c", "1/3", "2/3", 0.25], ["Co", "6h", 0.8374, 0.6748, 0.25]], "relaxed_in": "r²SCAN", "starting_structure": "a measured one from the Crystallography Open Database"}, "values": {"energy_to_exchange_two_nearby_atoms_eV": 1.41}, "ground_state": {"method": "r²SCAN", "program": "dft", "energy_above_hull_meV_per_atom": 102, "magnetic_order": "antiferromagnetic"}, "notes_on_the_results": {"notes": ["The cheapest pair is Co–Mo (2.55 Å), whose exchange takes 1.41 eV.", "The mean distance to the atoms that were nearest to each site goes from 2.53 to 2.58 Å with Mo on Co's site (3 Mo and 9 Co, which end at 2.48 to 2.72 Å) and from 2.55 to 2.53 Å with Co on Mo's site (1 Mo and 11 Co, which end at 2.43 to 2.65 Å).", "The exchanged atoms' moments: Co +1.9 μB, against −1.2 on its own site. Each is counted in a sphere whose size follows the atom's shortest bond, so part of a change can come from that. It has a net moment of 5.31 μB.", "A learned potential (PET-OMat) gave DFT its first guesses, and found no other low minimum by pushing the atoms around this pair, leaving aside any in which it goes back. Also relaxed: Co–Mo (2.52 Å), 0.06 eV higher; Co–Mo (2.56 Å), 0.11 eV higher; Co–Mo (2.54 Å), 0.34 eV higher; another Co–Mo (2.56 Å), 0.45 eV higher.", "The remaining notes are on the crystal's structure and ground state.", "In its magnetic order, a distortion strains the crystal by up to 0.9% and shifts atoms by up to 0.02 Å, which is averaged out in the structure that is given."]}, "run_times": {"this_property": ["The learned potential PET-OMat, relaxations of a supercell with an antisite pair (64 atoms, 5 defect positions): 23 s on 16 vCPUs (AMD EPYC).", "r²SCAN relaxation in a fixed cell, 8 runs (64 atoms, 3×3×3 k-mesh, spin-polarised): from 2.7 min (5 steps) to 4.8 min (6 steps) on 16 vCPUs (AMD EPYC), summing to 31 min.", "r²SCAN single point, 16 runs (spin-polarised): from 27 s (16 atoms, 864 k-points) to 3.5 min (64 atoms, 3×3×3 k-mesh) on 16 vCPUs (AMD EPYC), summing to 40 min.", "r²SCAN single point (16 atoms, 108 k-points, spin-polarised): 17 s on 4 vCPUs (AMD EPYC).", "r²SCAN single point, 3 runs (64 atoms, 6×6×6 k-mesh, spin-polarised): 6.1 to 12 min each on 32 vCPUs, summing to 25 min.", "Together these used 32 vCPU-hours.", "Its runs, timed or not, include those on the perfect crystal."]}}